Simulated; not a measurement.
{"formula": "K2NaOCl", "space_group": "Amm2", "property": "relaxed structure and formation energy", "method": {"name": "r²SCAN+rVV10", "program": "dft"}, "notes": ["A learned potential took the relaxation's first steps, and DFT finished it. No distortion of lower symmetry was looked for, except any that an order of spins or orbitals brings, so the crystal may be unstable against one.", "The hull is built from a list of measured and predicted phases of these elements, in the same method. Most of those were relaxed by a learned potential and then loosely by DFT, which in a few left the potential's cell as it was.", "The formation energy is relative to bcc K, bcc Na, O₂ molecules and Cl₂ molecules.", "Our list of phases has no other structure of this formula, so none was compared.", "The gap in r²SCAN+rVV10 is typically 20 to 30% too narrow, by our tests."], "values": {"formation_energy_eV_per_atom": -1.637, "energy_above_hull_meV_per_atom": 61, "cohesive_energy_eV_per_atom": 3.06, "band_gap_eV": 1.77, "gap_is_direct": true, "least_direct_gap_eV": 1.77, "density_g_per_cm3": 2.15, "volume_Å3_per_atom": 23.54, "magnetic_order": "none", "dimensions_of_bonding": 3, "is_polar": false, "nearest_neighbours_Å": {"Na–O": 2.18, "K–O": 2.6, "K–Cl": 3.39}, "neighbours": {"K": "2 O at 2.60 Å (180° apart), 4 Na (2 at 3.38 and 2 at 3.40 Å) and 4 Cl at 3.39 Å [KO₂Cl₄ octahedron, angles 80 to 100°]", "Na": "2 O at 2.18 Å (179° apart)", "O": "2 Na at 2.18 Å (179° apart) and 4 K at 2.60 Å", "Cl": "8 K at 3.39 Å"}, "shortest_distances_of_other_pairs_Å": {"K–K": 3.66}, "lowest_mixture_of_other_formulas": [{"formula": "KNaO", "space_group": "P4/nmm", "share_of_atoms": 0.6, "formation_energy_eV_per_atom": -1.304, "structure_is_from": "the Materials Project"}, {"formula": "KCl", "space_group": "Fm-3m", "share_of_atoms": 0.4, "formation_energy_eV_per_atom": -2.288, "structure_is_from": "the Materials Project"}], "energy_above_that_mixture_meV_per_atom": 61}, "structure": {"cell": {"a": 4.36, "b": 7.349, "c": 7.348}, "sites": [["K", "4d", 0, 0.2491, 0], ["Na", "2b", 0.5, 0, 0.2534], ["O", "2a", 0, 0, 0.2507], ["Cl", "2b", 0.5, 0, 0.7482]], "relaxed_in": "r²SCAN+rVV10", "before_relaxation": {"source": "a calculated one, made by putting other elements into a structure from the Materials Project or the Crystallography Open Database and relaxing it with the learned potential PET-OMat", "space_group": "Amm2", "cell": {"a": 4.443, "b": 7.581, "c": 7.549}, "sites": [["K", "4d", 0, 0.2476, 0], ["Na", "2b", 0.5, 0, 0.2565], ["O", "2a", 0, 0, 0.2525], ["Cl", "2b", 0.5, 0, 0.751]]}}, "notes_on_the_results": {"notes": ["The crystal's structure is within 0.1 Å of space group P4/mmm.", "No moments survive from a start with parallel spins.", "The band gap is direct, at Γ."], "on_the_method": {"known_error": "On compounds with a large volume per atom in our tests, it missed measured formation enthalpies by 0.06 eV per atom and volumes by 1.7% on average. Its competing phases and elements may have used any of our builds. Put on one zero, their energies agreed within 0.13 meV per atom in nine of ten, but about one magnetic run in fifty ended in another state."}}, "run_times": {"relaxation_and_ground_state": ["The learned potential PET-MAD, first guess at the structure, which DFT may not use (5 atoms): 11 s on 4 vCPUs (Intel Xeon).", "r²SCAN+rVV10 single point (5 atoms, 72 k-points, spin-polarised): 11 s on 4 vCPUs (Intel Xeon).", "r²SCAN+rVV10 relaxation (5 atoms, 72 k-points, 6 steps): 13 s on 4 vCPUs (Intel Xeon).", "r²SCAN+rVV10 relaxation (5 atoms, 300 k-points, 2 steps): 10 s on 16 vCPUs (Intel Xeon).", "r²SCAN+rVV10 single point with band energies, 4 runs (5 atoms, 72 k-points): from 8 s (bands at 7 k-points) to 12 s (bands at 100 k-points) on 4 vCPUs (Intel Xeon), summing to 37 s.", "Together these used 7.5 vCPU-minutes."]}}